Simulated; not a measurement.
{"formula": "SrAl4", "space_group": "I4/mmm", "property": "optical response and colour of a metal", "method": {"name": "r²SCAN", "program": "dft", "known_error": "In our tests on 21 metals, its reflectance near 633 nm missed the measured one by 4 percentage points in the median, but by 19 to 28 in copper, TiN and AuAl₂, and in an earlier test by 38 in VN."}, "notes": ["The spectrum is that of independent particles, without local fields or spin–orbit coupling. The free electrons' damping isn't calculated, but taken as 0.1 eV. The transitions between bands are smeared by 0.1 eV, and their lifetimes, which would smooth peaks and dips, are left out.", "A reflectance is a flat surface's at normal incidence, and the colour is that of its mirror reflection in daylight. They and ε are means over polarisations. The film is free-standing and has that mean ε, and the sunlight is AM1.5G. The sphere is far smaller than the wavelength, and a value for a range is a mean over photon energy.", "The lowest plasmon is taken as the first energy at which ε₁ rises through zero with an ε₂ under 2, or under 5 if that zero is sharp. The strongest peak of energy loss can lie far higher. Over 8 eV ε₁ often grazes zero, so the plasmon can be many eV wide, and another zero could have counted. Its energy hasn't been tested against measurement."], "structure": {"cell": {"a": 4.455, "c": 11.207}, "sites": [["Sr", "2a", 0, 0, 0], ["Al", "4d", 0, 0.5, 0.25], ["Al", "4e", 0, 0, 0.3833]], "relaxed_in": "r²SCAN", "starting_structure": "a calculated one from the Materials Project"}, "values": {"unscreened_plasma_energy_of_free_electrons_eV": 4.39, "least_unscreened_plasma_energy_over_polarisations_eV": 2.45, "polarisation_of_plasmon_and_onset": "across c", "lowest_plasmon_eV": 12.86, "interband_onset_eV": null, "reflectance_percent": {"450 nm": 65, "550 nm": 58, "633 nm": 59, "650 nm": 59}, "permittivity_at_633_nm": {"ε1": 5.0, "ε2": 33}, "interband_ε2": {"0.5 eV": 23, "0.75 eV": 19, "1 eV": 20, "1.25 eV": 20, "1.5 eV": 23, "2 eV": 32, "3 eV": 23, "5 eV": 3.7}, "colour_CIELAB": {"L*": 82, "a*": 1, "b*": -5, "C*": 5}, "sunlight_absorbed_by_an_opaque_piece_percent": 40, "daylight_through_a_10_nm_film_percent": 13, "width_of_hyperbolic_range_eV": 0.27, "absorption_of_a_small_sphere_in_water_um2_per_um3": {"400 to 700 nm": 8.6, "700 to 1350 nm": 4.6}, "mean_interband_ε2_from_800_to_2500_nm": 20}, "ground_state": {"method": "r²SCAN", "program": "dft", "energy_above_hull_meV_per_atom": 0, "magnetic_order": "none"}, "notes_on_the_results": {"notes": ["The free electrons' plasma energy is 4.39 eV (5.1 across c and 2.5 along c). The plasmon is given for light polarised across c, where the crystal conducts best. That polarisation's ε₁ first rises through zero at 1.26 eV, but with an ε₂ of 21 that is too damped to count as a plasmon. The lowest zero that is sharp, or has little loss, is the plasmon at 12.86 eV.", "Up to 8 eV, the mean ε₂ of the transitions between bands has a local peak of 33 at 1.9 eV. For light polarised across c, the ε₂ of the transitions between bands is already over 1 at 0.3 eV, the lowest energy that is looked at, so no onset is given. A clear window, in which it stays under 1 just above the plasmon, is looked for only where the plasmon lies under 5 eV.", "The absorption of a small sphere of it in water has no strong, clear peak between 0.5 and 5 eV, but rises to 97 μm² per μm³ by 5 eV. The sphere's plasmon needs ε₁ near −3.5 and a small ε₂.", "From 0.54 eV to 0.81 eV the crystal is hyperbolic: ε₁ is negative for one polarisation and positive for another, and in both larger in size than ε₂. The loss matters least at 0.59 eV, where ε is −67 + 40i across c and 15 + 8.8i along c. Its lower end is set by the positive ε₁, where ε is 9.1 + 9.5i along c. Its upper end is set by the negative ε₁, where ε is −26 + 26i across c."]}, "run_times": {"this_property": ["r²SCAN single point with independent-particle optics (5 atoms, 512 k-points, 37 empty bands): 1.9 min on 4 vCPUs (Intel Xeon)."]}}